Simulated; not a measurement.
{"formula": "Rb2LiPSe4", "space_group": "Fddd", "property": "spin–orbit splittings at the band edges", "method": {"name": "r²SCAN with spin–orbit coupling", "program": "dft", "known_error": "In our tests on 11 semiconductors with no atom heavier than tellurium, r²SCAN's split-off energies were typically 5% under the measured ones (in Carrier and Wei, arXiv:cond-mat/0403409), while its gaps are usually too narrow, and its spin splittings have had only one test against measurement (Sakano et al., arXiv:1205.3005)."}, "notes": ["The bands, and so the gap, were made self-consistent with spin–orbit coupling, with no atom moved.", "The crystal has an inversion, which with time reversal keeps every level twofold, so no band's spins are split.", "Coordinates of k are in the reciprocal axes of the conventional cell.", "The remaining notes are on the crystal's structure and ground state.", "The gap in r²SCAN+rVV10 is typically 20 to 30% too narrow, by our tests."], "values": {"r²SCAN_gap_without_the_coupling_eV": 2.06, "r²SCAN_gap_with_the_coupling_eV": 2.05, "valence_top_at": "Γ", "conduction_bottom_at": "near k = (0.44, 0.02, 0.02)", "valence_spin_splitting_meV": 0, "valence_spin_splitting_coefficient_α_eV_Å": 0, "conduction_spin_splitting_meV": 0, "conduction_spin_splitting_coefficient_α_eV_Å": 0}, "structure": {"origin_choice": 2, "cell": {"a": 6.002, "b": 13.322, "c": 24.437}, "sites": [["Rb", "16g", 0.125, 0.125, 0.3047], ["Li", "8a", 0.125, 0.125, 0.125], ["P", "8b", 0.125, 0.125, 0.625], ["Se", "32h", 0.0856, 0.2784, 0.8228]], "relaxed_in": "r²SCAN+rVV10", "starting_structure": "a calculated one from the Alexandria database"}, "ground_state": {"method": "r²SCAN+rVV10", "program": "dft", "energy_above_hull_meV_per_atom": 32, "magnetic_order": "none"}, "notes_on_the_results": {"notes": ["Without the coupling, neither edge is a threefold level that lies clear of the other bands, so no split-off energy is given."]}, "run_times": {"this_property": ["r²SCAN single point, 2 runs (16 atoms): 12 s (20 k-points) and 28 s (80 k-points) on 4 vCPUs (Intel Xeon).", "r²SCAN single point with band energies, 2 runs (16 atoms, 20 k-points): 5 s (bands at 26 k-points) and 19 s (bands at 45 k-points) on 16 vCPUs.", "r²SCAN single point with band energies (16 atoms, 20 k-points, bands at 15 k-points): 27 s on 4 vCPUs (Intel Xeon).", "r²SCAN+SOC single point with band energies (16 atoms, 20 k-points, with a search for the band edges over many further k-points): 39 s on 16 vCPUs (Intel Xeon).", "Together these used 21 vCPU-minutes."]}}